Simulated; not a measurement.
{"case": "P in place of Si at the interface of TiSi(010) on Si(110)", "method": "The results below are calculated by density functional theory, and not measured. Each follows the name of its functional. The learned potential PET-MAD relaxed 291 starting structures. From its lowest and displacements of the best, r²SCAN in our DFT code (PAW, 500 eV, Gaussian smearing of 0.1 eV) relaxed 21 to 0.02 eV/Å on a shifted 3×3 k-mesh, and gave the listed sites' values on 6×5. The slab has a dipole correction. Its two ends are held, at the distance that PET-MAD's relaxation or else the clean cell gave, unless r²SCAN's stress across it was over 0.3 GPa and so reset that. HSE06, also in our DFT code, ran on the whole cell at r²SCAN's structures. Its value is its difference from r²SCAN on 4×3, added to r²SCAN's. Taking that on 3×3 instead moves the energies and shifts that are given by up to 0.01 eV. For 5 of HSE06's sites our DFT code warned that a state with a gap or unpaired electrons might lie lower, which wasn't pursued. Band edges are the bulk crystal's in the same functional, placed in the cell by the potential at its atoms. For the lower density, only each region's lowest site, and any undistorted rival of a distorted one, were relaxed again by r²SCAN in a wider cell, with spin where they had it and values on 3×3. The meshes leave a change of under about 0.03 eV between the densities unresolved. A site has spin only where a moment is given. Nothing has spin–orbit coupling.", "check_against_measurements": "This method failed its check against measurements: r²SCAN missed 14 segregation and partition energies at silicides and germanides by 0.46 eV (root mean square), against 0.28 eV for guessing zero, though nearly all of those rest on one study each and about half weren't at equilibrium. Its shifts at the lowest site missed 22 measured changes in the effective barrier, mostly at unknown densities of dopant, by 0.26 eV, against 0.29 eV for guessing no change, and had the right sign for only 11 of the 15 that were 0.1 eV or more. No measurement tested the segregation energy from the semiconductor's interior, which site is lowest, the barriers themselves, or any value in HSE06 or at the lower density.", "numerical_checks": "In 24 cases at contacts, r²SCAN single points in VASP came within 0.08 eV of our DFT code's for one segregation energy each and any shift, and a finer k-mesh moved those by up to 0.04 eV. A longer search found no lower site for that energy but for a form of Se in Si that only a dense sheet can take. A slab thinner by a fifth moved four dopants' energies at one contact by up to 0.07 eV from the semiconductor's interior and 0.13 eV from the metal's.", "limits": "This is one ordered interface at 0 K, with one dopant atom in each cell. It has no steps, dislocations, vacancies, clusters or second phases, which can dominate a real sample, and nothing tests whether so much of the dopant would dissolve.", "interface": "Calculated figures here are r²SCAN's, unless another method is named. TiSi (FeB type, space group Pnma, with a = 6.51, b = 3.63 and c = 4.99 Å before straining) is laid with its (010) face on Si(110), and its [1 0 −1] direction along the semiconductor's [0 0 1]. The semiconductor has r²SCAN's own lattice, and the contact is strained to fit it, by −0.2% along that direction and −2.8% across it, with a shear strain of 3.8%. That leaves it under a mean compression of 5.2 GPa, which a relaxed film lacks. That stress raises a dopant's energy inside the contact by about 0.16 eV for each 5 Å³ that it adds, and does the opposite for one that shrinks the crystal. This orientation was picked because it fits a small cell, and needn't be the one in which a real film grows. The Si ends in a plane of 6 Si. The next plane has 2 Si, and the one over it 4 Ti and 4 Si. At the interface, 2 Si lie off the contact's own sites, and are counted with it. The bonds from the semiconductor to the contact, up to 1.2 times the sum of the covalent radii, are 7 Si–Ti of 2.59 to 3.10 Å and 6 Si–Si of 2.33 to 2.62 Å. The slab has 29 Å of the semiconductor under 16 Å of the contact. The contact's far face is held on the strained crystal's sites, and is bare. The clean slab is calculated without spin, though r²SCAN would give that face moments of up to 0.3 μB an atom. Hydrogen closes every bond of the semiconductor's far face. The learned potential PET-MAD searched over where each crystal ends and how the two lie, with single atoms of Ti and Si added or removed, and r²SCAN relaxed 10 of its lowest structures. The lowest of those was taken. Short anneals with that potential then found no lower arrangement of the same atoms. The search may have missed a lower structure, and kept only abrupt ones, so any mixing or further reaction of the two crystals is left out. The structure wasn't compared with a measured one.", "definitions": "The segregation energy is that of the cell with P on the lowest site found at the interface, less that with it on the lowest found in one side's interior, both in place of Si. It is negative where the dopant prefers the interface, which reaches from about 4.8 Å under the boundary to 4.4 Å over it. The boundary is the height at which Si, below, meets TiSi. The energies in sites count from that lowest site at the interface. Every cell is neutral and has one dopant, so in an interior too the dopants form a sheet. Its carriers can pass to the other side, 1 to 2 nm away, so that reference isn't a bulk crystal's at a set Fermi level. The shift is the doped cell's barrier for electrons less the clean cell's, from the electrostatic potential at the deep atoms of each side, so that it includes any band bending in the first 1 to 2 nm. The barrier for holes changes by as much the other way. A barrier lies between the Fermi level and a band edge of bulk Si, and is negative where the Fermi level is in that band. P was also tried in place of Ti or as an interstitial, with DFT only where the potential put that near the lowest. Sites that replace different atoms are compared at the chemical potentials that the crystals Si and TiSi set.", "warnings": ["Some of these results are doubtful; see the notes after them."], "dopant_density_in_1e14_per_cm2": 1.59, "segregation_energy_eV": {"from the interior of Si": {"r2SCAN": -1.07, "HSE06": -1.14}, "from the interior of TiSi": {"r2SCAN": -0.12, "HSE06": -0.12}}, "electron_barrier_shift_eV": {"r2SCAN": -0.02, "HSE06": -0.02}, "lowest_site_at_the_interface": {"relaxed_in": "r2SCAN", "place": "the third atomic layer of TiSi", "sort": "in place of Si", "height_over_the_boundary_A": 3.4, "neighbours": "2 Si at 2.41 to 2.58 Å and 7 Ti at 2.46 to 2.63 Å", "replaces_atom": 130}, "partition_energy_eV": {"inside TiSi less inside Si": {"r2SCAN": -0.94, "HSE06": -1.02}}, "barriers_eV": {"r2SCAN": {"clean": {"for electrons": 0.29, "for holes": 0.49}, "doped": {"for electrons": 0.27, "for holes": 0.51}}, "HSE06": {"clean": {"for electrons": 0.42, "for holes": 0.73}, "doped": {"for electrons": 0.4, "for holes": 0.75}}}, "at_a_lower_density_in_r2SCAN": {"dopant_density_in_1e14_per_cm2": 0.8, "segregation_energy_eV": {"from the interior of Si": -1.07, "from the interior of TiSi": -0.11}, "electron_barrier_shift_eV": -0.01, "neighbours_at_the_interface": "2 Si at 2.40 to 2.57 Å and 7 Ti at 2.46 to 2.63 Å"}, "sites": [{"relaxed_in": "r2SCAN", "place": "the interior of Si", "sort": "in place of Si", "height_over_the_boundary_A": -16.1, "neighbours": "4 Si at 2.34 to 2.35 Å", "replaces_atom": 57, "counts_as_the_interface": false, "energy_eV": {"r2SCAN": 1.07, "HSE06": 1.14}, "raises_the_upper_ends_levels_against_the_lowers_by_eV": {"r2SCAN": 0.35}}, {"relaxed_in": "r2SCAN", "place": "the fifth atomic layer of Si", "sort": "in place of Si", "height_over_the_boundary_A": -8.4, "neighbours": "4 Si at 2.33 to 2.35 Å", "replaces_atom": 65, "counts_as_the_interface": false, "energy_eV": {"r2SCAN": 0.99}, "raises_the_upper_ends_levels_against_the_lowers_by_eV": {"r2SCAN": 0.28}}, {"relaxed_in": "r2SCAN", "place": "the third atomic layer of Si", "sort": "in place of Si", "height_over_the_boundary_A": -4.6, "neighbours": "4 Si at 2.31 to 2.35 Å", "replaces_atom": 89, "counts_as_the_interface": true, "energy_eV": {"r2SCAN": 0.82, "HSE06": 0.82}, "electron_barrier_shift_eV": {"r2SCAN": -0.28, "HSE06": -0.4}}, {"relaxed_in": "r2SCAN", "place": "the first atomic layer of Si", "sort": "in place of Si", "height_over_the_boundary_A": -0.7, "neighbours": "3 Si at 2.28 to 2.37 Å and 1 Ti at 2.68 Å", "replaces_atom": 94, "counts_as_the_interface": true, "energy_eV": {"r2SCAN": 0.24}, "electron_barrier_shift_eV": {"r2SCAN": -0.15}}, {"relaxed_in": "r2SCAN", "place": "the second atomic layer of TiSi", "sort": "in place of Si", "height_over_the_boundary_A": 1.8, "neighbours": "2 Si at 2.29 to 2.33 Å and 5 Ti at 2.42 to 2.60 Å", "replaces_atom": 121, "counts_as_the_interface": true, "energy_eV": {"r2SCAN": 0.03, "HSE06": -0.01}, "electron_barrier_shift_eV": {"r2SCAN": 0.03, "HSE06": 0.03}}, {"relaxed_in": "r2SCAN", "place": "the third atomic layer of TiSi", "sort": "in place of Si", "height_over_the_boundary_A": 3.4, "neighbours": "2 Si at 2.41 to 2.58 Å and 7 Ti at 2.46 to 2.63 Å", "replaces_atom": 130, "counts_as_the_interface": true, "energy_eV": {"r2SCAN": 0.0, "HSE06": 0.0}, "electron_barrier_shift_eV": {"r2SCAN": -0.02, "HSE06": -0.02}}, {"relaxed_in": "r2SCAN", "place": "the third atomic layer of TiSi", "sort": "in place of Si", "height_over_the_boundary_A": 3.5, "neighbours": "2 Si at 2.37 to 2.38 Å and 7 Ti at 2.48 to 2.66 Å", "replaces_atom": 114, "counts_as_the_interface": true, "energy_eV": {"r2SCAN": 0.08}, "electron_barrier_shift_eV": {"r2SCAN": -0.02}}, {"relaxed_in": "r2SCAN", "place": "the third atomic layer of TiSi", "sort": "in place of Si", "height_over_the_boundary_A": 3.5, "neighbours": "2 Si at 2.35 to 2.40 Å and 7 Ti at 2.47 to 2.67 Å", "replaces_atom": 111, "counts_as_the_interface": true, "energy_eV": {"r2SCAN": 0.03}, "electron_barrier_shift_eV": {"r2SCAN": -0.01}}, {"relaxed_in": "r2SCAN", "place": "the interior of TiSi", "sort": "in place of Si", "height_over_the_boundary_A": 9.0, "neighbours": "2 Si at 2.38 to 2.41 Å and 7 Ti at 2.46 to 2.65 Å", "replaces_atom": 160, "counts_as_the_interface": false, "energy_eV": {"r2SCAN": 0.12, "HSE06": 0.12}}], "change_in_an_electrons_potential_energy": {"about": "In r²SCAN, with the dopant on that lowest site: the median over the other atoms in slices of 4 Å, against the deep atoms of Si.", "height_over_the_boundary_A": [-30, -27, -23, -18, -13, -9, -6, -2, 2, 6, 10, 14, 16], "eV": [0.0, 0.0, 0.0, 0.0, 0.0, 0.0, 0.0, 0.0, -0.02, -0.01, 0.01, 0.02, 0.02]}, "structures": {"about": "Cartesian positions in Å, both relaxed in r²SCAN. The doped one has the lowest site at the interface, and began from PET-MAD's relaxed structure. Atoms count from 1.", "cell": [[3.8496, 5.4442, 0.0], [-7.6993, 5.4442, 0.0], [0.0, 0.0, 60.0668]], "boundary_z": 37.27, "held_atoms": [1, 2, 3, 4, 13, 14, 15, 16, 25, 26, 27, 28, 37, 38, 39, 40, 41, 42, 149, 150, 151, 152, 153, 154, 155, 156, 169, 170, 171, 172, 173, 174, 175, 176], "clean": ["Si -3.870 5.435 7.718", "Si -1.946 6.774 7.718", "Si -1.946 8.147 9.627", "Si -3.870 4.062 9.627", "Si -3.870 5.424 11.549", "Si -1.945 6.785 11.549", "Si -1.944 8.146 13.472", "Si -3.869 4.063 13.472", "Si -3.868 5.424 15.397", "Si -1.943 6.785 15.397", "Si -1.943 8.146 17.322", "Si -3.867 4.063 17.322", "Si 3.829 5.435 7.717", "Si -5.795 6.774 7.717", "Si 1.904 2.703 9.626", "Si -3.870 9.506 9.626", "Si 3.830 5.424 11.548", "Si -5.794 6.785 11.548", "Si 1.905 2.702 13.471", "Si -3.869 9.507 13.471", "Si 3.831 5.424 15.395", "Si -5.793 6.785 15.395", "Si 1.907 2.702 17.319", "Si -3.867 9.507 17.320", "Si -0.021 5.435 7.717", "Si 1.904 6.774 7.717", "Si -1.946 2.703 9.626", "Si -0.021 4.062 9.626", "Si -0.020 5.424 11.549", "Si 1.905 6.785 11.548", "Si -1.944 2.702 13.472", "Si -0.019 4.063 13.472", "Si -0.019 5.424 15.397", "Si 1.906 6.785 15.396", "Si -1.943 2.702 17.321", "Si -0.018 4.063 17.322", "H -3.870 4.567 6.501", "H -1.946 7.642 6.501", "H -3.870 10.011 6.500", "H -5.794 7.641 6.500", "H -0.020 4.567 6.501", "H -1.945 2.198 6.501", "Si -3.867 5.424 19.248", "Si -1.942 6.785 19.248", "Si -1.942 8.145 21.174", "Si -3.866 4.063 21.173", "Si -3.866 5.423 23.099", "Si -1.941 6.785 23.100", "Si -1.941 8.144 25.027", "Si -3.866 4.062 25.026", "Si -3.866 5.420 26.955", "Si -1.942 6.783 26.956", "Si -1.943 8.137 28.888", "Si -3.867 4.055 28.883", "Si 3.833 5.424 19.244", "Si -5.791 6.786 19.243", "Si 1.909 2.703 21.166", "Si -3.866 9.508 21.168", "Si 3.835 5.425 23.091", "Si -5.789 6.786 23.088", "Si 1.911 2.705 25.009", "Si -3.863 9.509 25.014", "Si 3.839 5.428 26.936", "Si -5.786 6.789 26.928", "Si 1.916 2.714 28.841", "Si -3.856 9.514 28.859", "Si -0.017 5.424 19.247", "Si 1.908 6.785 19.245", "Si -1.942 2.702 21.169", "Si -0.017 4.063 21.172", "Si -0.016 5.424 23.098", "Si 1.909 6.785 23.093", "Si -1.941 2.702 25.017", "Si -0.016 4.064 25.024", "Si -0.016 5.424 26.952", "Si 1.911 6.784 26.940", "Si -1.939 2.699 28.863", "Si -0.016 4.065 28.880", "Si -3.873 5.412 30.814", "Si -1.949 6.777 30.822", "Si -1.957 8.107 32.773", "Si -3.889 4.034 32.742", "Si -3.887 5.393 34.677", "Si -1.949 6.738 34.726", "Si -2.080 7.944 36.746", "Si -4.039 3.983 36.582", "Si -3.848 10.880 30.779", "Si -5.777 6.797 30.752", "Si 1.938 2.745 32.643", "Si -3.837 9.536 32.710", "Si 0.026 0.054 34.607", "Si -5.761 6.829 34.536", "Si 2.049 2.935 36.284", "Si -3.714 9.740 36.615", "Si -0.017 5.426 30.813", "Si 1.913 6.780 30.781", "Si -1.945 2.708 32.690", "Si -0.016 4.061 32.741", "Si -0.009 5.392 34.701", "Si 1.890 6.778 34.590", "Si -2.051 2.660 36.531", "Si -0.061 4.017 36.655", "Ti 1.283 3.524 38.951", "Ti -7.450 5.613 38.976", "Si -0.340 5.495 38.693", "Si -1.035 2.499 38.875", "Ti -1.170 4.171 40.784", "Ti 1.240 3.502 42.593", "Ti -7.474 5.580 42.590", "Ti 1.639 6.272 40.656", "Si 0.246 1.966 40.794", "Si -0.033 5.640 42.552", "Si -1.223 2.342 42.585", "Si -4.755 9.577 40.792", "Ti -1.151 4.175 44.399", "Ti 1.645 6.260 44.406", "Si 0.252 1.948 44.417", "Si -4.762 9.583 44.425", "Ti -2.688 6.306 38.860", "Ti -3.601 2.720 38.799", "Si -3.770 8.521 38.936", "Si -5.036 4.799 38.818", "Ti -5.006 6.885 40.763", "Ti -2.602 6.204 42.540", "Ti -3.651 2.860 42.541", "Ti -2.185 8.980 40.799", "Si -3.597 4.656 40.682", "Si -3.902 8.329 42.608", "Si -5.032 5.088 42.573", "Si -0.919 6.832 40.683", "Ti -5.015 6.884 44.422", "Ti -2.191 8.996 44.403", "Si -3.590 4.670 44.398", "Si -0.912 6.859 44.396", "Si -5.215 6.891 38.025", "Si 1.828 6.035 37.887", "Ti 1.243 3.489 46.245", "Ti -7.487 5.585 46.249", "Si -0.045 5.621 46.237", "Si -1.210 2.359 46.239", "Ti -1.163 4.175 48.072", "Ti 1.244 3.483 49.911", "Ti -7.496 5.581 49.913", "Ti 1.651 6.263 48.072", "Si 0.250 1.952 48.071", "Si -0.045 5.618 49.897", "Si -1.207 2.355 49.897", "Si -4.760 9.579 48.072", "Ti -1.162 4.168 51.736", "Ti 1.244 3.487 53.567", "Ti -7.494 5.583 53.567", "Ti 1.649 6.264 51.736", "Si 0.251 1.951 51.736", "Si -0.045 5.616 53.567", "Si -1.208 2.355 53.567", "Si -4.762 9.579 51.736", "Ti -2.606 6.205 46.234", "Ti -3.646 2.857 46.238", "Si -3.887 8.338 46.244", "Si -5.050 5.076 46.240", "Ti -5.014 6.892 48.073", "Ti -2.607 6.204 49.912", "Ti -3.648 2.858 49.912", "Ti -2.193 8.986 48.073", "Si -3.598 4.673 48.069", "Si -3.894 8.339 49.897", "Si -5.054 5.077 49.898", "Si -0.912 6.856 48.069", "Ti -5.011 6.890 51.736", "Ti -2.606 6.209 53.567", "Ti -3.645 2.861 53.567", "Ti -2.201 8.986 51.736", "Si -3.599 4.673 51.736", "Si -3.894 8.338 53.567", "Si -5.058 5.077 53.567", "Si -0.912 6.857 51.736"], "doped": ["Si -3.870 5.435 7.717", "Si -1.946 6.774 7.716", "Si -1.946 8.147 9.625", "Si -3.870 4.062 9.625", "Si -3.873 5.422 11.547", "Si -1.948 6.783 11.547", "Si -1.950 8.142 13.471", "Si -3.875 4.059 13.470", "Si -3.877 5.418 15.395", "Si -1.952 6.780 15.394", "Si -1.954 8.138 17.320", "Si -3.879 4.056 17.319", "Si 3.829 5.435 7.716", "Si -5.795 6.774 7.716", "Si 1.904 2.703 9.624", "Si -3.870 9.506 9.624", "Si 3.827 5.422 11.546", "Si -5.798 6.783 11.545", "Si 1.900 2.698 13.469", "Si -3.875 9.504 13.469", "Si 3.822 5.418 15.393", "Si -5.801 6.780 15.392", "Si 1.896 2.694 17.316", "Si -3.879 9.500 17.316", "Si -0.021 5.435 7.716", "Si 1.904 6.774 7.716", "Si -1.946 2.703 9.625", "Si -0.021 4.062 9.625", "Si -0.023 5.423 11.547", "Si 1.902 6.783 11.546", "Si -1.950 2.698 13.470", "Si -0.025 4.059 13.470", "Si -0.027 5.418 15.394", "Si 1.898 6.780 15.393", "Si -1.954 2.694 17.318", "Si -0.029 4.056 17.318", "H -3.870 4.567 6.500", "H -1.946 7.642 6.500", "H -3.870 10.011 6.499", "H -5.794 7.641 6.499", "H -0.020 4.567 6.500", "H -1.945 2.198 6.499", "Si -3.881 5.414 19.245", "Si -1.956 6.776 19.244", "Si -1.958 8.134 21.171", "Si -3.883 4.052 21.170", "Si -3.886 5.410 23.096", "Si -1.961 6.772 23.096", "Si -1.964 8.129 25.024", "Si -3.888 4.047 25.022", "Si -3.891 5.403 26.952", "Si -1.967 6.766 26.952", "Si -1.971 8.119 28.885", "Si -3.895 4.036 28.880", "Si 3.819 5.415 19.241", "Si -5.805 6.776 19.239", "Si 1.892 2.691 21.162", "Si -3.882 9.496 21.164", "Si 3.815 5.412 23.087", "Si -5.809 6.773 23.084", "Si 1.889 2.690 25.005", "Si -3.885 9.494 25.010", "Si 3.814 5.411 26.932", "Si -5.811 6.772 26.924", "Si 1.889 2.696 28.838", "Si -3.884 9.496 28.855", "Si -0.032 5.414 19.244", "Si 1.894 6.776 19.241", "Si -1.958 2.690 21.166", "Si -0.034 4.052 21.168", "Si -0.036 5.410 23.094", "Si 1.889 6.772 23.089", "Si -1.963 2.686 25.013", "Si -0.038 4.048 25.018", "Si -0.042 5.406 26.946", "Si 1.885 6.766 26.935", "Si -1.968 2.679 28.858", "Si -0.045 4.045 28.872", "Si -3.904 5.391 30.812", "Si -1.980 6.756 30.819", "Si -1.990 8.085 32.771", "Si -3.923 4.013 32.741", "Si -3.921 5.368 34.680", "Si -1.985 6.713 34.723", "Si -2.114 7.918 36.746", "Si -4.073 3.944 36.579", "Si -3.877 10.861 30.776", "Si -5.806 6.778 30.748", "Si 1.908 2.724 32.639", "Si -3.867 9.517 32.707", "Si -0.005 0.037 34.603", "Si -5.789 6.812 34.535", "Si 2.025 2.914 36.289", "Si -3.741 9.729 36.616", "Si -0.050 5.402 30.804", "Si 1.880 6.757 30.776", "Si -1.982 2.680 32.686", "Si -0.053 4.032 32.726", "Si -0.052 5.359 34.682", "Si 1.846 6.743 34.583", "Si -2.088 2.615 36.528", "Si -0.108 3.962 36.617", "Ti 1.270 3.525 38.971", "Ti -7.453 5.625 38.981", "Si -0.376 5.430 38.586", "Si -1.063 2.503 38.897", "Ti -1.163 4.222 40.774", "Ti 1.240 3.512 42.587", "Ti -7.475 5.592 42.592", "Ti 1.613 6.280 40.695", "Si 0.234 1.976 40.801", "Si -0.030 5.632 42.588", "Si -1.228 2.361 42.587", "Si -4.749 9.590 40.794", "Ti -1.152 4.181 44.408", "Ti 1.646 6.265 44.412", "Si 0.253 1.956 44.416", "Si -4.760 9.588 44.423", "Ti -2.666 6.336 38.914", "Ti -3.631 2.693 38.819", "Si -3.775 8.535 38.936", "Si -5.038 4.790 38.810", "Ti -5.015 6.888 40.764", "Ti -2.585 6.222 42.509", "Ti -3.665 2.846 42.523", "Ti -2.167 8.940 40.794", "Si -3.604 4.660 40.678", "Si -3.901 8.335 42.605", "Si -5.037 5.086 42.566", "P -0.893 6.834 40.692", "Ti -5.014 6.886 44.416", "Ti -2.189 9.000 44.400", "Si -3.588 4.678 44.386", "Si -0.914 6.863 44.401", "Si -5.207 6.892 38.037", "Si 1.817 6.029 37.928", "Ti 1.245 3.493 46.244", "Ti -7.484 5.589 46.246", "Si -0.043 5.623 46.244", "Si -1.208 2.363 46.243", "Ti -1.163 4.177 48.076", "Ti 1.244 3.484 49.910", "Ti -7.495 5.582 49.913", "Ti 1.652 6.264 48.075", "Si 0.252 1.954 48.071", "Si -0.045 5.619 49.898", "Si -1.206 2.356 49.898", "Si -4.758 9.582 48.071", "Ti -1.162 4.168 51.736", "Ti 1.244 3.487 53.567", "Ti -7.494 5.583 53.567", "Ti 1.649 6.264 51.736", "Si 0.251 1.951 51.736", "Si -0.045 5.616 53.567", "Si -1.208 2.355 53.567", "Si -4.762 9.579 51.736", "Ti -2.606 6.208 46.233", "Ti -3.644 2.861 46.232", "Si -3.886 8.341 46.241", "Si -5.047 5.079 46.236", "Ti -5.013 6.893 48.071", "Ti -2.606 6.205 49.911", "Ti -3.647 2.859 49.910", "Ti -2.192 8.990 48.071", "Si -3.598 4.675 48.068", "Si -3.893 8.340 49.896", "Si -5.054 5.078 49.898", "Si -0.912 6.859 48.068", "Ti -5.011 6.890 51.736", "Ti -2.606 6.209 53.567", "Ti -3.645 2.861 53.567", "Ti -2.201 8.986 51.736", "Si -3.598 4.673 51.736", "Si -3.894 8.338 53.567", "Si -5.058 5.077 53.567", "Si -0.912 6.857 51.736"]}, "notes_on_the_results": {"warnings": ["On some of the other sites r²SCAN's Fermi level reaches a band edge, which limits their shifts.", "In r²SCAN the fit leaves TiSi under a mean pressure of 5.2 GPa, which can move a misfitting dopant's energy there by tenths of an eV from a relaxed film's."]}, "run_times": ["r²SCAN relaxation in our DFT code, 22 runs (176 to 177 atoms): 268 to 519 s each on 16 vCPUs (AMD EPYC).", "search of the dopant's sites with the learned potential PET-MAD (176 atoms): 902 s on 16 vCPUs (AMD EPYC).", "r²SCAN single point in our DFT code, 26 runs (2 to 176 atoms): 3 to 874 s each on 16 vCPUs (AMD EPYC).", "HSE06 single point in our DFT code, 12 runs (176 atoms): 324 to 649 s each on 32 vCPUs (AMD EPYC).", "r²SCAN relaxation in our DFT code, 4 runs (352 atoms): 322 to 488 s each on 32 vCPUs (AMD EPYC).", "r²SCAN single point in our DFT code, 4 runs (352 atoms): 238 to 667 s each on 32 vCPUs (AMD EPYC).", "r²SCAN band edges of a bulk crystal in our DFT code, 2 runs (2 atoms): 5 s each on 16 vCPUs (AMD EPYC).", "HSE06 band edges of a bulk crystal in our DFT code (2 atoms): 7 s on 16 vCPUs (AMD EPYC)."]}